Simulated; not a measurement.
{"series": "Ge adatoms on α-quartz SiO₂(0001), with different endings", "what_changes": "the surface's ending", "about": "These values are gathered from the members' own records, and the series may have further members that aren't given here. A pair of members is compared in the methods that have both. The methods disagree on it if two put it in opposite orders, each by more than any stated margin, and it's otherwise too close to tell if one is within that margin. Signs are counted likewise. A percentage is null where the mean size is within the margin. Agreement between methods doesn't show that they're right.", "quantities": [{"quantity": "adsorption energy, in eV", "methods_and_checks": ["Plane-wave PAW in the DFT code. Sites and paths were searched on a learned potential that was corrected to each member's first method, and were converged in every semilocal one, while any hybrid's values are single points. An adsorption energy is from the clean slab and the free atom, and is negative where the atom binds. Against 26 measured adsorption energies of metal atoms, nearly all on metals, r²SCAN+rVV10's median error is 26% (0.53 eV; always guessing the measured median gives 15%), and it binds too strongly in 21. That misses our mark of 10%."], "members": [{"member": "bare α-quartz SiO₂(0001), closed by siloxane bridges", "note": "Its own record lists a doubt.", "r²SCAN+rVV10": -0.382, "rev-vdW-DF2": -0.353, "PBEsol": -0.293, "HSE06+D3(BJ)": -0.436}, {"member": "α-quartz SiO₂(0001) with 9.7 geminal silanols per nm²", "note": "Its own record lists a doubt, and the adatom is only metastable on the surface. A rearranged structure has an adsorption energy of -3.28 eV in r²SCAN+rVV10. Its lowest site has opened a bond of the surface's caps.", "r²SCAN+rVV10": -2.743, "rev-vdW-DF2": -2.704, "PBEsol": -2.726, "HSE06+D3(BJ)": -2.623}], "agreement": {"margin": 0.02, "all methods": {"on_each_member's_sign": {"agree": 2, "disagree": 0}, "on_each_pair's_order": {"agree": 1, "disagree": 0}}, "rev-vdW-DF2 against r²SCAN+rVV10": {"on_each_member's_sign": {"agree": 2, "disagree": 0}, "on_each_pair's_order": {"agree": 1, "disagree": 0}, "mean_difference": 0.034, "mean_absolute_difference_as_percent_of_the_mean_size": 2.2, "mean_absolute_difference_in_changes_between_members_as_percent_of_their_mean_size": 0.4}, "PBEsol against r²SCAN+rVV10": {"on_each_member's_sign": {"agree": 2, "disagree": 0}, "on_each_pair's_order": {"agree": 1, "disagree": 0}, "mean_difference": 0.053, "mean_absolute_difference_as_percent_of_the_mean_size": 3.4, "mean_absolute_difference_in_changes_between_members_as_percent_of_their_mean_size": 3.0}, "HSE06+D3(BJ) against r²SCAN+rVV10": {"on_each_member's_sign": {"agree": 2, "disagree": 0}, "on_each_pair's_order": {"agree": 1, "disagree": 0}, "mean_difference": 0.033, "mean_absolute_difference_as_percent_of_the_mean_size": 5.6, "mean_absolute_difference_in_changes_between_members_as_percent_of_their_mean_size": 7.4}}}]}